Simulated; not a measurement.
{"material": "C2 Ni₅Ge₃(001) on Fm-3m Al(100)", "family": "joints between two conductors", "design": {"substrate": "Al", "film": "Ni5Ge3", "fit": 1}, "method": "One abrupt interface between two stoichiometric slabs in vacuum, at 0 K, with the film strained to the substrate. Indices are on the axes of each space group's standard setting. Each crystal was relaxed beforehand in r²SCAN+rVV10 in VASP. The learned potential PET-MAD ranked its faces and endings, and with D3 chose the arrangement, and but for magnetic metals and some other magnets set the film's thinning and inner displacements and each slab's far face, which DFT holds as they are. r²SCAN+rVV10 in our DFT code (PAW, 480 eV, dipole correction) relaxed up to 6 Å on each side of the interface, and the same atoms of each slab alone, for up to three pairs of endings. The values are those of the pair with the highest work of separation less the cost of its two cuts, which is the potential's less what the bare slabs gain in DFT.", "check_against_measurements": {"summary": "The works were compared with published values for 30 pairs. The 6 pairs of solid elements, whose values rest on estimated surface energies, were 0.27 J/m² off (root mean square), but the 24 of a metal on a carbide, nitride or boride, mostly measured as liquid drops and then raised by 28% (the median by which the solid metals' calculated surface energies exceed their liquids' measured surface tensions), were 1.3 J/m² too high on average, and their differences hardly beat predicting none (1.15 against 1.26 J/m²). The work functions of 41 faces, nearly all of elements, were 0.31 eV off, and 0.11 eV too low on average. Works between other compounds, and the distance, are unchecked. About a fifth of the library was added after this comparison: most of its magnets, ordered alloys and semimetals, every crystal of over 24 atoms, and those with Pr, Nd or a noble gas.", "properties": {"work of separation": {"bar": "missed, with an error in a change of 1.18 J/m², against a bar of 0.45 and 1.44 for predicting no change", "least_change_taken_as_resolved": "1.45 J/m²"}, "contact potential": {"bar": "missed, with an error in a change of 0.41 eV, against a bar of 0.30 and 0.82 for predicting no change", "least_change_taken_as_resolved": "0.45 eV"}}}, "warnings": ["Nothing tests how far the two crystals would react in time, or whether this interface could be grown. Other faces, endings or oxygen contents can give very different values."], "substrate": {"formula": "Al", "space_group": "Fm-3m", "lattice_lengths_A": [3.978, 3.978, 3.978], "face": "(100)", "cells_in_the_ending": 1, "outer_planes_before_relaxing": "Al, Al at 2.0 Å", "bare_work_function_eV": 4.37}, "film": {"formula": "Ni5Ge3", "space_group": "C2", "lattice_lengths_A": [10.693, 6.659, 6.286], "face": "(001)", "cells_in_the_ending": 1, "outer_planes_before_relaxing": "Ni, NiGe at 0.4 Å, NiGe at 0.9 Å, Ni at 1.2 Å", "on_the_relaxed_bare_face": "each element's outermost atom lies at a depth of 0.0 Å for Ni and 0.3 Å for Ge", "note": "The lattice lengths are the unstrained crystal's, and the bare levels the strained film's.", "bare_work_function_eV": 4.75}, "fit": "3 cells of Ni₅Ge₃(001) on 14 of Al(100), with [1-10] along [01-3], in 110.8 Å² and 228 atoms; the film is strained by +4.3% and −0.6% in the plane and −1.5% along its normal", "values": {"work_of_separation_J_per_m2": 3.19, "shortest_distance_across_A": 2.33, "contact_potential_eV": 0.38}, "standard_errors": {}, "definitions": {"work_of_separation_J_per_m2": "The energy to part the interface into two relaxed slabs, with the film still strained.", "shortest_distance_across_A": "The shortest distance between an atom of the substrate and one of the film.", "contact_potential_eV": "The film's work function less the substrate's, on the bare faces that join."}, "search": ["the learned potential PET-MAD, with D3's dispersion, relaxed 30 placings of 3 pairs of endings, and has a work of separation of 3.39 J/m² for this one", "Ni₅Ge₃ ends, before relaxing and in one cell of its face, in Ni, NiGe at 0.4 Å, NiGe at 0.9 Å, Ni at 1.2 Å", "Ni₅Ge₃ is chiral, and the search may have laid it in either hand"], "other_endings": ["in the same DFT with Ni₅Ge₃ ending in Ni, NiGe at 0.4 Å, NiGe at 0.9 Å, Ni at 1.3 Å, which ranks 0.17 J/m² behind: contact potential +0.33 eV and work of separation 3.03 J/m², with a bare work function of 4.70 eV for Ni₅Ge₃ and Ni–Al nearest across (its joined cell's furthest atom, of Ni, moved 1.85 Å; less sure, for a rearranged joined cell and the start of a reaction or of mixing)", "in the same DFT with Ni₅Ge₃ ending in Ge, Ni at 0.5 Å, NiGe at 1.0 Å, NiGe at 1.5 Å, which ranks 0.86 J/m² behind: contact potential +0.48 eV and work of separation 2.31 J/m², with a bare work function of 4.85 eV for Ni₅Ge₃ and Ni–Al nearest across (its joined cell's furthest atom, of Al, moved 0.82 Å)"], "bonding": "shortest distance across 2.33 Å (Ni–Al, the film's atom first); contacts within 1.17 times their covalent radii and 0.7 Å of both atoms' shortest: Ni–Al 36.1 per nm² at 2.33–2.83 Å, Ge–Al 5.4 per nm² at 2.54–2.79 Å", "structure": {"cell_A": [[2.813, 5.625, 0.0], [-16.876, 5.625, 0.0], [0.0, 0.0, 40.32]], "symbols": "Al Al Al Al Al Al Al Al Al Al Al Al Al Al Al Al Al Al Al Al Al Al Al Al Al Al Al Al Al Al Al Al Al Al Al Al Al Al Al Al Al Al Al Al Al Al Al Al Al Al Al Al Al Al Al Al Al Al Al Al Al Al Al Al Al Al Al Al Al Al Al Al Al Al Al Al Al Al Al Al Al Al Al Al Ge Ni Ni Ge Ni Ge Ni Ni Ge Ni Ni Ge Ni Ge Ni Ni Ge Ni Ni Ge Ni Ge Ni Ni Ge Ni Ni Ge Ni Ge Ni Ni Ge Ni Ni Ge Ni Ge Ni Ni Ge Ni Ni Ge Ni Ge Ni Ni Ge Ni Ni Ge Ni Ge Ni Ni Ge Ni Ni Ge Ni Ge Ni Ni Ge Ni Ni Ge Ni Ge Ni Ni Ge Ni Ni Ge Ni Ge Ni Ni Ge Ni Ni Ge Ni Ge Ni Ni Ge Ni Ni Ge Ni Ge Ni Ni Ge Ni Ni Ge Ni Ge Ni Ni Ge Ni Ni Ge Ni Ge Ni Ni Ge Ni Ni Ge Ni Ge Ni Ni Ge Ni Ni Ge Ni Ge Ni Ni Ge Ni Ni Ge Ni Ge Ni Ni Ge Ni Ni Ge Ni Ge Ni Ni", "substrate_atoms": 84, "positions_from_the_learned_potential_A": [[-12.66, 7.03, 6.89], [-14.07, 5.62, 8.91], [-12.66, 7.03, 10.93], [-14.05, 5.58, 12.92], [-12.69, 6.95, 15.0], [-14.33, 5.59, 16.91], [-12.66, 9.84, 6.89], [-14.07, 8.44, 8.91], [-12.66, 9.84, 10.93], [-14.06, 8.39, 12.93], [-12.73, 9.83, 14.9], [-14.19, 8.37, 16.88], [-9.85, 7.03, 6.89], [-11.25, 5.62, 8.91], [-9.84, 7.03, 10.93], [-11.27, 5.63, 12.96], [-9.84, 7.02, 14.92], [-11.7, 5.68, 17.64], [-9.85, 9.84, 6.89], [-11.25, 8.44, 8.91], [-9.84, 9.84, 10.93], [-11.26, 8.43, 12.96], [-12.69, 4.23, 15.03], [-11.34, 8.33, 16.78], [-7.03, 4.22, 6.89], [-5.63, 8.44, 8.91], [-7.03, 4.22, 10.93], [-8.44, 2.85, 12.98], [-6.95, 4.27, 15.0], [-5.62, 8.42, 16.69], [-7.03, 7.03, 6.89], [-8.44, 5.62, 8.91], [-7.03, 7.03, 10.93], [-8.43, 5.62, 12.92], [-7.03, 7.04, 14.94], [-8.37, 5.75, 16.86], [-9.85, 4.22, 6.89], [-8.44, 8.44, 8.91], [-9.84, 4.22, 10.93], [-8.44, 8.44, 12.97], [-9.91, 4.3, 14.99], [-8.51, 8.59, 17.01], [-4.22, 4.22, 6.89], [-5.63, 2.81, 8.91], [-4.22, 4.22, 10.93], [-5.63, 2.84, 12.97], [-4.2, 4.28, 14.97], [-5.48, 2.96, 17.03], [-4.22, 7.03, 6.89], [-5.63, 5.62, 8.91], [-4.22, 7.03, 10.93], [-5.62, 5.66, 12.97], [-4.18, 7.01, 14.96], [-5.47, 5.71, 17.61], [-1.41, 4.22, 6.89], [-2.82, 2.81, 8.91], [-1.41, 4.22, 10.93], [-2.82, 2.84, 12.94], [-1.36, 4.25, 14.85], [-2.69, 2.79, 16.77], [-1.41, 7.03, 6.89], [-2.82, 5.62, 8.91], [-1.41, 7.03, 10.93], [-2.81, 5.64, 12.91], [-4.19, 1.46, 14.92], [-2.62, 5.68, 16.82], [-15.47, 7.03, 6.89], [2.81, 5.62, 8.91], [-15.47, 7.03, 10.93], [-14.07, 11.23, 12.89], [-15.48, 6.97, 14.83], [2.58, 5.58, 16.98], [1.4, 4.22, 6.89], [-0.0, 2.81, 8.91], [1.41, 4.22, 10.93], [-0.01, 2.8, 12.9], [1.41, 4.19, 14.86], [0.03, 2.73, 16.68], [-1.41, 1.4, 6.89], [-0.0, 5.62, 8.91], [-1.41, 1.41, 10.93], [-0.0, 5.64, 12.9], [-1.41, 1.33, 14.87], [0.03, 5.61, 16.98], [0.37, 4.64, 33.43], [0.82, 2.34, 33.01], [-1.66, 3.64, 32.58], [-15.86, 5.72, 32.64], [-1.28, 1.01, 32.43], [-13.76, 7.75, 32.48], [-14.69, 9.82, 32.04], [-0.52, 5.6, 31.44], [-0.11, 2.93, 31.02], [-12.93, 10.3, 30.39], [-2.35, 2.06, 30.28], [1.7, 5.62, 30.11], [-14.92, 8.88, 29.69], [-14.63, 6.46, 29.43], [-0.31, 4.41, 29.22], [0.0, 1.77, 28.96], [-2.47, 3.45, 28.38], [-2.01, 0.74, 27.83], [-14.72, 7.65, 27.5], [0.92, 4.02, 27.33], [-1.33, 5.2, 27.04], [0.19, 0.75, 26.78], [-1.05, 2.75, 26.65], [-13.76, 9.64, 26.28], [-3.02, 1.34, 25.74], [1.13, 2.84, 25.2], [-15.53, 5.85, 24.82], [-1.03, 3.95, 24.68], [-0.89, 1.53, 24.42], [2.07, 4.72, 24.14], [-3.11, 2.82, 23.95], [-0.06, 5.83, 23.63], [-15.69, 7.42, 23.05], [-2.03, 4.71, 22.55], [-0.74, 0.38, 22.15], [-1.85, 2.42, 21.99], [-14.48, 9.21, 21.71], [0.35, 4.72, 21.03], [-0.89, 6.63, 21.4], [0.29, 2.35, 20.84], [-16.12, 5.5, 20.39], [-1.37, 0.7, 19.33], [1.16, 3.97, 18.49], [-14.02, 8.04, 19.58], [-1.08, 5.5, 19.07], [-1.07, 3.08, 19.01], [-15.82, 6.99, 18.4], [-13.0, 9.82, 18.41], [-12.75, 4.64, 33.43], [-9.5, 7.96, 33.01], [-11.97, 9.26, 32.58], [-9.29, 5.72, 32.64], [-11.6, 6.64, 32.43], [-7.19, 7.75, 32.48], [-10.94, 4.2, 32.04], [-13.64, 5.6, 31.44], [-10.42, 8.56, 31.02], [-9.18, 4.67, 30.39], [-12.66, 7.68, 30.28], [-11.42, 5.62, 30.11], [-8.36, 8.88, 29.69], [-8.07, 6.46, 29.43], [-10.62, 10.04, 29.22], [-10.31, 7.4, 28.96], [-12.78, 9.07, 28.38], [-12.33, 6.37, 27.83], [-8.16, 7.65, 27.5], [-9.39, 9.65, 27.33], [-14.46, 5.2, 27.04], [-10.13, 6.38, 26.78], [-11.37, 8.37, 26.65], [-10.01, 4.02, 26.28], [-13.33, 6.97, 25.74], [-9.19, 8.46, 25.2], [-8.97, 5.85, 24.82], [-11.34, 9.58, 24.68], [-11.2, 7.16, 24.42], [-11.05, 4.72, 24.14], [-13.42, 8.45, 23.95], [-13.19, 5.83, 23.63], [-9.02, 7.41, 23.13], [-12.37, 10.34, 22.52], [-10.91, 5.99, 22.27], [-12.14, 8.0, 22.09], [-7.87, 9.18, 21.73], [-12.88, 4.74, 21.48], [-14.14, 6.75, 21.47], [-9.95, 7.96, 21.06], [-9.68, 5.43, 20.37], [-11.85, 6.68, 20.02], [-11.75, 4.11, 19.46], [-7.59, 7.86, 19.48], [-13.84, 5.57, 19.24], [-11.11, 8.81, 19.25], [-9.79, 7.03, 18.4], [-9.6, 4.2, 18.26], [-6.19, 4.64, 33.43], [-5.75, 2.34, 33.01], [-8.22, 3.64, 32.58], [-2.73, 5.72, 32.64], [-5.03, 6.64, 32.43], [-3.44, 2.12, 32.48], [-4.37, 4.2, 32.04], [-7.08, 5.6, 31.44], [-6.67, 2.93, 31.02], [-2.62, 4.67, 30.39], [-6.1, 7.68, 30.28], [-4.86, 5.62, 30.11], [-4.61, 3.25, 29.69], [-1.51, 6.46, 29.43], [-6.87, 4.41, 29.22], [-3.75, 7.4, 28.96], [-9.03, 3.45, 28.38], [-5.76, 6.37, 27.83], [-4.41, 2.03, 27.5], [-5.64, 4.02, 27.33], [-7.89, 5.2, 27.04], [-3.56, 6.38, 26.78], [-7.62, 2.75, 26.65], [-3.45, 4.02, 26.28], [-6.77, 6.97, 25.74], [-5.44, 2.84, 25.2], [-2.41, 5.85, 24.82], [-7.59, 3.95, 24.68], [-4.64, 7.16, 24.42], [-4.49, 4.72, 24.14], [-6.86, 8.45, 23.95], [-6.62, 5.83, 23.63], [-5.22, 1.76, 23.06], [-8.58, 4.66, 22.52], [-4.43, 5.96, 22.27], [-5.66, 7.96, 22.06], [-4.09, 3.51, 21.55], [-6.35, 4.68, 21.47], [-7.63, 6.66, 21.44], [-6.31, 2.31, 21.04], [-3.05, 5.47, 20.5], [-5.5, 6.57, 20.02], [-5.55, 4.01, 19.31], [-4.05, 2.18, 19.43], [-7.61, 5.54, 19.13], [-7.67, 3.11, 19.15], [-3.47, 6.92, 18.6], [-3.24, 4.2, 18.56]], "relaxed_positions_A": [[-12.66, 7.03, 6.89], [-14.07, 5.62, 8.91], [-12.66, 7.03, 10.93], [-14.06, 5.59, 12.9], [-12.69, 6.96, 14.98], [-14.34, 5.58, 16.91], [-12.66, 9.84, 6.89], [-14.07, 8.44, 8.91], [-12.66, 9.84, 10.93], [-14.06, 8.4, 12.89], [-12.72, 9.83, 14.86], [-14.17, 8.37, 16.89], [-9.85, 7.03, 6.89], [-11.25, 5.62, 8.91], [-9.84, 7.03, 10.93], [-11.26, 5.63, 12.92], [-9.85, 7.02, 14.87], [-11.69, 5.7, 17.69], [-9.85, 9.84, 6.89], [-11.25, 8.44, 8.91], [-9.84, 9.84, 10.93], [-11.26, 8.43, 12.93], [-12.69, 4.23, 15.01], [-11.32, 8.32, 16.77], [-7.03, 4.22, 6.89], [-5.63, 8.44, 8.91], [-7.03, 4.22, 10.93], [-8.44, 2.84, 12.94], [-6.98, 4.26, 14.96], [-5.66, 8.44, 16.68], [-7.03, 7.03, 6.89], [-8.44, 5.62, 8.91], [-7.03, 7.03, 10.93], [-8.44, 5.62, 12.89], [-7.05, 7.05, 14.91], [-8.39, 5.74, 16.85], [-9.85, 4.22, 6.89], [-8.44, 8.44, 8.91], [-9.84, 4.22, 10.93], [-8.44, 8.44, 12.93], [-9.9, 4.3, 14.93], [-8.49, 8.61, 17.03], [-4.22, 4.22, 6.89], [-5.63, 2.81, 8.91], [-4.22, 4.22, 10.93], [-5.64, 2.83, 12.93], [-4.22, 4.29, 14.94], [-5.5, 2.98, 17.03], [-4.22, 7.03, 6.89], [-5.63, 5.62, 8.91], [-4.22, 7.03, 10.93], [-5.62, 5.65, 12.94], [-4.21, 7.02, 14.92], [-5.41, 5.72, 17.66], [-1.41, 4.22, 6.89], [-2.82, 2.81, 8.91], [-1.41, 4.22, 10.93], [-2.82, 2.84, 12.92], [-1.37, 4.26, 14.84], [-2.69, 2.81, 16.77], [-1.41, 7.03, 6.89], [-2.82, 5.62, 8.91], [-1.41, 7.03, 10.93], [-2.81, 5.64, 12.89], [-4.21, 1.48, 14.91], [-2.66, 5.69, 16.81], [-15.47, 7.03, 6.89], [2.81, 5.62, 8.91], [-15.47, 7.03, 10.93], [-14.07, 11.23, 12.86], [-15.48, 6.97, 14.82], [2.59, 5.56, 16.95], [1.4, 4.22, 6.89], [-0.0, 2.81, 8.91], [1.41, 4.22, 10.93], [-0.01, 2.8, 12.88], [1.41, 4.19, 14.83], [0.04, 2.73, 16.66], [-1.41, 1.4, 6.89], [-0.0, 5.62, 8.91], [-1.41, 1.41, 10.93], [-0.01, 5.64, 12.89], [-1.42, 1.33, 14.85], [0.02, 5.6, 16.98], [0.39, 4.66, 33.47], [0.83, 2.35, 33.04], [-1.64, 3.65, 32.62], [-15.84, 5.73, 32.68], [-1.26, 1.03, 32.47], [-13.74, 7.76, 32.52], [-14.67, 9.84, 32.08], [-0.5, 5.62, 31.48], [-0.09, 2.95, 31.05], [-12.91, 10.31, 30.42], [-2.33, 2.07, 30.32], [1.72, 5.63, 30.15], [-14.9, 8.89, 29.72], [-14.61, 6.47, 29.46], [-0.29, 4.43, 29.26], [0.02, 1.78, 28.99], [-2.45, 3.46, 28.42], [-2.0, 0.75, 27.87], [-14.7, 7.67, 27.54], [0.94, 4.04, 27.37], [-1.31, 5.22, 27.08], [0.2, 0.76, 26.82], [-1.03, 2.76, 26.69], [-13.74, 9.65, 26.31], [-3.0, 1.35, 25.78], [1.14, 2.85, 25.23], [-15.52, 5.87, 24.86], [-1.01, 3.97, 24.72], [-0.87, 1.54, 24.46], [2.09, 4.74, 24.18], [-3.09, 2.84, 23.99], [-0.04, 5.84, 23.66], [-15.66, 7.41, 23.08], [-2.01, 4.7, 22.57], [-0.72, 0.38, 22.19], [-1.85, 2.4, 22.02], [-14.46, 9.21, 21.73], [0.33, 4.71, 21.13], [-0.91, 6.64, 21.41], [0.28, 2.34, 20.86], [-16.11, 5.5, 20.42], [-1.37, 0.67, 19.32], [1.17, 3.95, 18.48], [-14.05, 8.05, 19.59], [-1.05, 5.51, 19.08], [-1.05, 3.06, 19.01], [-15.85, 6.97, 18.42], [-13.01, 9.83, 18.43], [-12.74, 4.66, 33.47], [-9.48, 7.98, 33.04], [-11.95, 9.27, 32.62], [-9.28, 5.73, 32.68], [-11.58, 6.65, 32.47], [-7.18, 7.76, 32.52], [-10.92, 4.21, 32.08], [-13.62, 5.62, 31.48], [-10.4, 8.57, 31.05], [-9.16, 4.69, 30.42], [-12.64, 7.7, 30.32], [-11.4, 5.63, 30.15], [-8.34, 8.89, 29.72], [-8.05, 6.47, 29.46], [-10.61, 10.05, 29.26], [-10.29, 7.41, 28.99], [-12.77, 9.09, 28.42], [-12.31, 6.38, 27.87], [-8.14, 7.67, 27.54], [-9.37, 9.66, 27.37], [-14.44, 5.22, 27.08], [-10.11, 6.39, 26.82], [-11.35, 8.38, 26.69], [-9.99, 4.03, 26.31], [-13.32, 6.98, 25.78], [-9.17, 8.48, 25.23], [-8.95, 5.87, 24.86], [-11.32, 9.59, 24.72], [-11.18, 7.17, 24.46], [-11.04, 4.74, 24.18], [-13.4, 8.46, 23.99], [-13.17, 5.84, 23.66], [-8.99, 7.41, 23.15], [-12.33, 10.33, 22.54], [-10.88, 5.98, 22.31], [-12.14, 7.98, 22.12], [-7.86, 9.17, 21.74], [-12.87, 4.74, 21.52], [-14.14, 6.74, 21.47], [-9.95, 7.95, 21.07], [-9.66, 5.43, 20.4], [-11.85, 6.65, 20.06], [-11.77, 4.1, 19.49], [-7.57, 7.87, 19.51], [-13.84, 5.59, 19.22], [-11.13, 8.8, 19.26], [-9.77, 7.04, 18.42], [-9.59, 4.21, 18.31], [-6.17, 4.66, 33.47], [-5.73, 2.35, 33.04], [-8.2, 3.65, 32.62], [-2.71, 5.73, 32.68], [-5.01, 6.65, 32.47], [-3.43, 2.13, 32.52], [-4.36, 4.21, 32.08], [-7.06, 5.62, 31.48], [-6.65, 2.95, 31.05], [-2.6, 4.69, 30.42], [-6.08, 7.7, 30.32], [-4.84, 5.63, 30.15], [-4.59, 3.26, 29.72], [-1.49, 6.47, 29.46], [-6.86, 4.43, 29.26], [-3.73, 7.41, 28.99], [-9.02, 3.46, 28.42], [-5.75, 6.38, 27.87], [-4.39, 2.04, 27.54], [-5.62, 4.04, 27.37], [-7.87, 5.22, 27.08], [-3.55, 6.39, 26.82], [-7.6, 2.76, 26.69], [-3.43, 4.03, 26.31], [-6.75, 6.98, 25.78], [-5.42, 2.85, 25.23], [-2.39, 5.87, 24.86], [-7.57, 3.97, 24.72], [-4.62, 7.17, 24.46], [-4.47, 4.74, 24.18], [-6.84, 8.46, 23.99], [-6.61, 5.84, 23.66], [-5.21, 1.77, 23.1], [-8.55, 4.65, 22.53], [-4.4, 5.96, 22.3], [-5.65, 7.94, 22.09], [-4.08, 3.51, 21.55], [-6.31, 4.68, 21.49], [-7.61, 6.66, 21.45], [-6.32, 2.31, 21.07], [-3.02, 5.48, 20.54], [-5.47, 6.54, 20.04], [-5.55, 3.97, 19.31], [-4.0, 2.19, 19.44], [-7.59, 5.56, 19.1], [-7.67, 3.09, 19.14], [-3.4, 6.93, 18.64], [-3.21, 4.22, 18.59]], "largest_force_eV_per_A": 0.015}, "run_times": ["structure search with the learned potential PET-MAD and D3 (228 atoms): 613 s on 16 vCPUs (Intel Xeon).", "r²SCAN+rVV10 relaxation of a slab in our DFT code, 7 runs (84 to 228 atoms): 148 to 1,294 s each on 16 vCPUs (Intel Xeon).", "r²SCAN+rVV10 single point of a slab in our DFT code, 3 runs (228 atoms): 372 to 537 s each on 60 vCPUs (AMD EPYC, Intel Xeon).", "r²SCAN+rVV10 single point of a slab in our DFT code, 4 runs (84 to 144 atoms): 34 to 694 s each on 16 vCPUs (AMD EPYC, Intel Xeon)."]}